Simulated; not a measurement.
{"formula": "Cs2LiAlP2", "space_group": "Ibam", "property": "effective masses", "method": {"name": "r²SCAN+rVV10 without spin–orbit coupling or phonons, as the bare bands' conductivity masses, averaged over each edge's carriers at 300 K", "program": "The DFT code and BoltzTraP2 26.3.1", "known_error": "In our tests against HSE06 with spin–orbit coupling, r²SCAN's mean masses were 8% off for the electrons of 12 semiconductors and 13% off for the holes of nine, which were mostly too light."}, "notes": ["The layers lie in the ac plane.", "A carrier's mass is the harmonic mean over directions.", "The distance to the next band is the least at one k-point, among the states within 0.1 eV of the edge.", "Values are capped at 50 mₑ. A heavier mass is only rough, and the interpolation's noise can make it far too light.", "Coordinates of k are in the reciprocal axes of the conventional cell.", "The remaining notes are on the crystal's structure and ground state.", "The gap in r²SCAN+rVV10 is typically 20 to 30% too narrow, by our tests."], "structure": {"cell": {"a": 6.274, "b": 16.487, "c": 6.168}, "sites": [["Cs", "8j", 0.2243, 0.1748, 0], ["Li", "4a", 0, 0, 0.25], ["Al", "4b", 0.5, 0, 0.25], ["P", "8j", 0.2186, 0.4229, 0]], "relaxed_in": "r²SCAN+rVV10", "starting_structure": "a calculated one, made by putting other elements into a structure from the Materials Project or the Crystallography Open Database and relaxing it with the learned potential PET-OMat"}, "values": {"electron_mass_mₑ": 0.72, "electron_masses_by_direction_mₑ": {"along a": 0.51, "along c": 0.52, "along b": 3.4}, "electron_mass_within_layers_mₑ": 0.52, "electron_density_of_states_mass_mₑ": 0.88, "effective_density_of_conduction_states_at_300_K_per_cm3": 2.1e+19, "conduction_bottom_at": "Γ", "distance_to_the_next_conduction_band_eV": 0.34, "hole_mass_mₑ": 2.5, "hole_masses_by_direction_mₑ": {"along a": 1.6, "along c": 1.9, "along b": "over 50"}, "hole_mass_within_layers_mₑ": 1.7, "hole_density_of_states_mass_mₑ": 5.0, "effective_density_of_valence_states_at_300_K_per_cm3": 2.8e+20, "valence_top_at": "near k = (0.5, 0, 0)", "distance_to_the_next_valence_band_eV": 0.33}, "ground_state": {"method": "r²SCAN+rVV10", "program": "dft", "energy_above_hull_meV_per_atom": 0, "magnetic_order": "none"}, "notes_on_the_results": {"notes": ["Holes, whose edge lies at a point near k = (0.5, 0, 0): 1.55 mₑ along a, 1.85 along c and 470 along b, with a harmonic mean of 2.52. Within the layers the mass runs from 1.55 mₑ along a to 1.85 along c, with a harmonic mean of 1.69. Their density-of-states mass, with all bands and valleys, is 4.96 mₑ. At the edge's own wavevector, the next band lies 0.56 eV lower. Among the states within 0.1 eV of the edge, that vertical distance falls to about 0.33 eV."]}, "run_times": {"this_property": ["r²SCAN+rVV10 single point with band energies, 5 runs (12 atoms, 32 k-points): from 7 s (bands at 320 k-points) to 23 s (bands at 255 k-points) on 16 vCPUs, summing to 64 s.", "r²SCAN+rVV10 single point with band energies, 2 runs (12 atoms, 32 k-points): 9 s (bands at 1 k-point) and 11 s (bands at 8 k-points) on 4 vCPUs (Intel Xeon).", "BoltzTraP2, band interpolation and Boltzmann transport (12 atoms, 5 bands, 519 irreducible k-points): 16 s on 4 vCPUs (AMD EPYC).", "Together these used 19 vCPU-minutes."]}}